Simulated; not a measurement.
{"formula": "Na3Ba2USe6", "space_group": "C2/m", "property": "band gap", "method": {"name": "HSE06, without phonons or spin–orbit coupling", "program": "dft", "known_error": "We have no test on such magnets, and in our tests on four magnetic dioxides of actinides HSE06 missed the measured gap by 0.3 eV on average."}, "notes": ["Whether the gap is direct is judged in the zone of the magnetic cell, which is twice as large as the crystal's primitive cell and folds its bands.", "Spin–orbit coupling, which is left out, splits a partly filled f shell, and may change this gap markedly.", "The remaining notes are on the crystal's structure and ground state.", "A partly filled 5f shell has several states in r²SCAN, and a calculation can end in one that is up to 0.1 eV per atom above the lowest, with another gap and another ranking of the magnetic orders.", "The ground state's moments on uranium are the spins alone, without the orbital moments that spin–orbit coupling brings. The real moments on uranium, and their order, may be quite different, or they may vanish.", "r²SCAN puts the filled 5f levels of uranium too high and the empty ones too low, so the real gap may be much wider than r²SCAN's.", "r²SCAN+rVV10 can choose the wrong magnetic order, or give one to a crystal that really has none."], "caution": "The crystal's structure or ground state is in some doubt; see the notes after the results.", "structure": {"cell": {"a": 7.772, "b": 13.501, "c": 7.225, "beta": 111.38}, "sites": [["Na", "2a", 0, 0, 0], ["Na", "4g", 0, 0.3385, 0], ["Ba", "4h", 0, 0.168, 0.5], ["U", "2d", 0, 0.5, 0.5], ["Se", "4i", 0.2873, 0, 0.7326], ["Se", "8j", 0.2277, 0.3545, 0.7471]], "relaxed_in": "r²SCAN+rVV10", "starting_structure": "a calculated one from the Alexandria database"}, "values": {"band_gap_eV": 2.13, "gap_type": "direct", "least_direct_gap_eV": 2.13, "band_gap_with_spin_orbit_eV": null}, "ground_state": {"method": "r²SCAN+rVV10", "program": "dft", "energy_above_hull_meV_per_atom": 24, "band_gap_eV": 1.41, "band_gap_with_spin_orbit_eV": 1.19, "magnetic_order": "antiferromagnetic"}, "notes_on_the_results": {"notes": ["HSE06 with spin–orbit coupling isn't set up here for magnets. The change that the coupling makes in r²SCAN+rVV10 would leave a gap of 1.91 eV, but what it does to this partly filled shell there needn't hold in HSE06.", "The remaining notes are on the crystal's structure and ground state.", "The ground state's band edges weren't searched for again with spin–orbit coupling, so its gap with that may be too wide."]}, "run_times": {"this_property": ["HSE06 single point with band energies, 2 runs (24 atoms, 12 k-points, bands at 4 k-points, spin-polarised): 7.5 to 9.9 min each on 32 vCPUs.", "PBEsol+U single point, 2 runs (24 atoms, 4 k-points, spin-polarised): 12 to 21 s each on 4 vCPUs (AMD EPYC).", "PBEsol+U search for the lowest filling of the orbitals (24 atoms, 4 k-points, spin-polarised, light settings): 19 s on 4 vCPUs (AMD EPYC).", "Together these used 9.4 vCPU-hours."]}}